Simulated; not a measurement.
{"formula": "CdZnS2", "space_group": "Pna2_1", "property": "point defect", "of": {"defect": "S on Cd's site"}, "method": {"name": "r²SCAN supercell at one k-point, searched from several starting structures in PBEsol, corrected for its size, and set against HSE06's band edges", "program": "VASP 6.6.1, with our DFT code for the band edges and the permittivity, and pydefect 0.10.1 for the correction"}, "notes": ["Charges from +4 to −2 were calculated, in a supercell of 48 atoms whose images lie 9.5 Å apart. There, at one mean-value k-point, away from Γ, VASP relaxed 27 defect structures with PBEsol, and then, with r²SCAN, the best at each charge that the defect held. A relaxation stops, often at its first step in the second functional, once it is predicted to gain under 4 meV more in the first or 8 meV in the second, and that gain is counted. One that runs out of steps may have up to 50 meV left. The size correction (after Kumagai and Oba) uses a static permittivity of 8.6 to 9.2 by axis.", "The remaining notes are on the crystal's structure and ground state.", "The gap in r²SCAN is typically 20 to 30% too narrow, by our tests."], "caution": "Some of these results are doubtful; see the notes after them.", "structure": {"cell": {"a": 6.866, "b": 7.988, "c": 6.5}, "sites": [["Cd", "4a", 0.0876, 0.1235, 0], ["Zn", "4a", 0.0781, 0.6261, -0.0003], ["S", "4a", 0.0678, 0.6115, 0.6402], ["S", "4a", 0.097, 0.1386, 0.6083]], "relaxed_in": "r²SCAN", "starting_structure": "a calculated one from the Alexandria database"}, "values": {"host_band_gap_eV": 2.69, "stable_charges": [2, 1, 0, -1, -2], "transition_levels": [{"charges": "+2/+1", "above_valence_band_eV": 0.21, "below_conduction_band_eV": 2.48}, {"charges": "+1/0", "above_valence_band_eV": 0.7, "below_conduction_band_eV": 1.98}, {"charges": "0/-1", "above_valence_band_eV": 1.74, "below_conduction_band_eV": 0.95}, {"charges": "-1/-2", "above_valence_band_eV": 1.82, "below_conduction_band_eV": 0.86}], "formation_energy_with_fermi_level_at_valence_band_top_eV": {"+2": 1.22, "+1": 1.43, "0": 2.13, "-1": 3.87, "-2": 5.7}, "formation_energy_with_fermi_level_in_mid_gap_eV": 2.13, "growth_for_these_energies": {"favours_the_defect": "most", "chemical_potentials_from_elements_at_0_K_eV": {"S": 0.0, "Cd": -1.62}, "in_equilibrium_with": ["the phases into which the crystal would decompose, in its place", "elemental S", "solid CdS from the Materials Project"]}, "opposite_growth": {"chemical_potentials_from_elements_at_0_K_eV": {"S": -1.62, "Cd": 0.0}, "in_equilibrium_with": ["the phases into which the crystal would decompose, in its place", "elemental Cd", "solid CdS from the Materials Project"], "adds_to_formation_energy_eV": 3.24}, "unpaired_electrons": {"+2": 0, "+1": 1, "0": 0, "-1": 1, "-2": 0}, "capture_of_a_carrier": {"charge_before": -1, "captures": "hole", "zero_phonon_line_eV": 1.74, "relaxation_energy_eV": 0.69, "mean_phonon_energy_meV": 20, "huang_rhys_factor": 35.2, "classical_barrier_to_nonradiative_capture_eV": 0.4, "emission_peak_if_radiative_eV": 1.05, "emission_width_at_300_K_eV": 0.45}}, "ground_state": {"method": "r²SCAN", "program": "our DFT code", "energy_above_hull_meV_per_atom": 6, "magnetic_order": "none"}, "notes_on_the_results": {"notes": ["Aligned by the mean electrostatic potential, HSE06's valence-band top lies 0.42 eV below r²SCAN's, and its conduction-band bottom 0.19 eV above r²SCAN's, whose gap is 2.07 eV with the supercell's settings. Unless it is said below, a deep level stays put while those edges move, so its depth changes by that edge's shift.", "At a charge of +2, it has 4 S at 1.96 to 2.68 Å, where Cd had 4 S at 2.54 Å. At a charge of +1, with one unpaired electron and 76% of the atoms' spin on three S, it has 2 S at 2.09 to 2.13 Å, where Cd had 4 S at 2.54 Å (of which 2 S are now 2.86 to 3.01 Å away), and lies 0.5 Å off the site. At a charge of 0, it has 3 S at 2.30 to 2.46 Å, where Cd had 4 S at 2.54 Å (of which 1 S is now 3.36 Å away), and lies 0.8 Å off the site. At a charge of −1, with one unpaired electron and 55% of the atoms' spin on one S, it has 1 S at 2.07 Å, where Cd had 4 S at 2.54 Å (of which 3 S are now 2.84 to 3.43 Å away), and lies 1.1 Å off the site. At a charge of −2, it has 1 S at 2.16 Å and 1 Zn at 2.32 Å, where Cd had 4 S at 2.54 Å (of which 3 S are now 2.90 to 3.79 Å away), and lies 1.9 Å off the site, and one S atom has moved 1.2 Å away from the defect's site.", "These energies put the crystal 6 meV per atom above its competing phases of other formulas, which is within the functional's error, so it is taken as level with them, which narrows the chemical potentials' range or fixes them.", "At a charge of −1 the defect can capture a hole from the valence-band top, which frees 1.74 eV. The atoms then move, by 5.3 amu^½ Å in mass-weighted distance, and give 0.69 eV to phonons, so the emission peaks at 1.05 eV. Of that relaxation, 0.12 eV is the correction for the cell's size, mostly for the ions' polarisation beyond it. The motion and its forces are only those within the cell. By the forces that set off that motion, the phonons' mean energy is 20 meV, and so the Huang–Rhys factor is 35. That makes the band 0.27 eV wide at half its height in the cold, and 0.45 eV at 300 K. The two states' parabolas cross 0.40 eV up, which is the classical barrier to capture without light. Any error in HSE06's gap passes into these energies. Stiff modes rule the phonons' mean energy, so the Huang–Rhys factor is a lower bound. In our tests in GaN, this method's emission peaks were 0.15 to 0.9 eV too low.", "That near the valence-band top, and at so high a charge, (+2/+1) may not lie in the gap at all, given the error of the correction for the cell's size.", "The level (+2/+1) lies inside r²SCAN's own valence band, and would leave the gap if it moved with that edge to HSE06's. The charge −1 is stable by only 0.04 eV, which is within this method's error, so it may not be stable at all. Only the nearest neighbours are listed, so longer bonds may be left out. HSE06 often makes so wide a gap too narrow, by a few tenths of an eV or, in the widest, by over 2 eV, so levels may lie further from one edge or both than is given, and one just inside the true gap may be missed. The edges' error also passes into the formation energies of charged states, and of those with a shallow or localised carrier."], "on_the_method": {"known_error": "This sort of defect wasn't checked systematically, but donors' levels deeper than 0.1 eV were 0.4 eV from measured ones on average, and anion vacancies' 0.6 eV; formation energies were 0.5 eV off for Schottky and Frenkel pairs, nearly all in halides, and a like calculation of neutral oxygen vacancies was 0.8 eV off."}}, "run_times": {"this_property": ["Our DFT code, r²SCAN single point (16 atoms, 36 k-points): 22 s on 4 vCPUs (AMD EPYC).", "Our DFT code, HSE06 single point (16 atoms, 36 k-points): 91 s on 16 vCPUs (AMD EPYC).", "Our DFT code, r²SCAN single point with band energies (16 atoms, 54 k-points, bands at 4 k-points): 28 s on 4 vCPUs (AMD EPYC).", "Our DFT code, r²SCAN DFPT Γ-point phonons, permittivity and Born charges with their ground state (16 atoms, 48 k-points, 150-point k-mesh for the density and further k-points of its own for the field's response): 2.8 min on 16 vCPUs (AMD EPYC).", "pydefect, finite-size charge corrections, 26 runs: 2 to 3 s each on 4 vCPUs (AMD EPYC), summing to 55 s.", "Its runs, timed or not, include those on the perfect crystal, and any on an element, but not those behind its hull of competing phases."]}}